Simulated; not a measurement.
{"formula": "MgAl2", "space_group": "I4_1/amd", "property": "relaxed structure and formation energy", "method": {"name": "r²SCAN", "program": "dft", "known_error": "On alloys and other crystals with few anions or none in our tests, it missed measured formation enthalpies by 0.05 eV per atom and volumes by 1.5% on average. Its competing phases and elements may have used one too. Put on one zero, their energies agreed within 0.13 meV per atom in nine of ten, but about one magnetic run in fifty ended in another state."}, "notes": ["A learned potential took the relaxation's first steps, and DFT finished it. No distortion of lower symmetry was looked for, except any that an order of spins or orbitals brings, so the crystal may be unstable against one.", "The hull is built from a list of measured and predicted phases of these elements, in the same method. Most of those were relaxed by a learned potential and then loosely by DFT, which in a few left the potential's cell as it was.", "The states at the Fermi level are averaged over about 0.1 eV.", "A label such as Al1 counts that element's sites, in the structure's order.", "The formation energy is relative to hcp Mg and fcc Al.", "A real form can lie above another if it is made at high pressure or temperature. DFT can also misrank two forms, as r²SCAN puts rutile above anatase, and hcp Co above bcc."], "caution": "Some of these results are doubtful; see the notes after them.", "structure": {"origin_choice": 2, "cell": {"a": 4.142, "c": 24.957}, "sites": [["Mg", "8e", 0, 0.25, 0.2932], ["Al", "8e", 0, 0.25, 0.1255], ["Al", "8e", 0, 0.25, 0.7931]], "relaxed_in": "r²SCAN", "before_relaxation": {"source": "a calculated one from the Materials Project", "space_group": "I4_1/amd", "origin_choice": 2, "cell": {"a": 4.116, "c": 26.137}, "sites": [["Mg", "8e", 0, 0.25, 0.2935], ["Al", "8e", 0, 0.25, 0.1247], ["Al", "8e", 0, 0.25, 0.7945]]}}, "values": {"formation_energy_eV_per_atom": 0.023, "energy_above_hull_meV_per_atom": 35, "cohesive_energy_eV_per_atom": 2.94, "band_gap_eV": 0.0, "states_at_fermi_level_per_eV_per_atom": 0.39, "unenhanced_sommerfeld_coefficient_mJ_per_K2_per_mol_of_atoms": 0.92, "density_g_per_cm3": 2.43, "volume_Å3_per_atom": 17.84, "magnetic_order": "none", "dimensions_of_bonding": 3, "is_polar": false, "nearest_neighbours_Å": {"Al–Al": 2.9, "Mg–Al": 2.9}, "neighbours": {"Mg": "10 Al at 2.90 to 2.99 Å and 2 Mg at 2.99 Å [cuboctahedron]", "Al1": "4 Mg (2 at 2.90 and 2 at 2.92 Å) and 8 Al (2 at 2.90, 2 at 2.92 and 4 at 2.93 Å) [cuboctahedron]", "Al2": "6 Al (2 at 2.90, 2 at 2.92 and 2 at 2.99 Å) and 6 Mg (4 at 2.93 and 2 at 2.99 Å) [cuboctahedron]"}, "lowest_mixture_of_other_formulas": [{"formula": "Mg3Al2", "space_group": "P4_132", "share_of_atoms": 0.556, "formation_energy_eV_per_atom": -0.018, "structure_is_from": "OQMD"}, {"formula": "Al", "share_of_atoms": 0.444}], "energy_above_that_mixture_meV_per_atom": 33}, "notes_on_the_results": {"notes": ["The crystal lies 35 meV per atom above another structure of this formula, one from the Materials Project in space group P6_3/mmc. That structure has a formation energy of −0.012 eV per atom and 18.3 Å³ per atom, and is listed with 12 atoms in its primitive cell. On its own mesh of k-points, that structure's gap is zero in r²SCAN.", "The relaxed crystal is itself among the listed phases, one from the Materials Project, and the Materials Project or the COD lists a sample in its space group.", "No lower state came from starting with parallel or opposed spins."]}, "run_times": {"relaxation_and_ground_state": ["The learned potential PET-MAD, first guess at the structure, which DFT may not use (12 atoms): 10 s on 4 vCPUs (AMD EPYC).", "r²SCAN single point, 11 runs (12 atoms): from 6 s (144 k-points, light settings) to 14 s (144 k-points, spin-polarised, light settings) on 4 vCPUs, summing to 2.0 min.", "r²SCAN relaxation, 2 runs (12 atoms, 6 steps): 7 s (243 k-points) and 9 s (400 k-points) on 16 vCPUs (AMD EPYC).", "r²SCAN single point with band energies (12 atoms, 200 k-points, bands at 106 k-points): 7 s on 16 vCPUs (AMD EPYC).", "Together these used 15 vCPU-minutes."]}}